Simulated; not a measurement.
{"property": "how strain changes a hop's barrier", "host": "germanium", "formula": "Ge", "defect": "an interstitial H", "symbol": "H_i", "method": "Plane-wave PAW DFT, in a supercell of 256 sites with one k-point away from Γ, Gaussian smearing of 0.01 eV and no symmetry, at 0 K and without vibrations, dispersion or spin–orbit coupling. The starts are the lowest form and the highest saddle of the lowest path for long-range travel that a search with elastic bands had found in r²SCAN, without strain and with an older build. r²SCAN relaxed the atoms to 0.005 eV/Å without strain, and to 0.01 at each strain of the series. The saddle, to twice those forces, came from a minimum-mode search that tested its curvature and order once but not its ends, and was mostly followed by relaxations across that mode and our own Newton steps along it. HSE06 and PBEsol each moved the atoms again, without strain. Each method has its own lattice and elastic constants, and its cutoff's middle is 570 eV in r²SCAN, 510 eV in HSE06 and 510 eV in PBEsol. Each relaxed cell was searched for lower electronic states. A strained one starts from the unstrained structure and magnetic order, so another form may come lower under strain. Dipoles come from the stress less the perfect supercell's, averaged over the defect's own symmetry. Charged formation energies have Kumagai and Oba's correction, with r²SCAN's static permittivity and its slope in the strain. Their dipoles take the band edge's own slope, in place of the program's estimated offset. A barrier is a plain difference of energies.", "known_error": "This kind missed its check against measurements. The main methods missed five measured migration volumes, all small, by 93% of their mean size on average. Only one was in a host with a gap, germanium, where r²SCAN has the right sign but over twice the size. No saddle's anisotropy was checked. A migration volume can depend on the supercell's size, mostly in oxides and Ge. In r²SCAN a larger supercell changed 13 of 77 migration volumes by over 10% and 0.5 Å³, with a median of 19% among those. Ten of them were among the 32 in oxides, and two among the five in Ge.", "definitions": "Strain and stress are positive in tension. The conventional cell's a lies along x and its b in the plane of x and y, and tensors are listed as xx, yy, zz, yz, xz and xy. The elastic dipole is minus the formation energy's slope in the strain, with the atoms' chemical potentials fixed. The relaxation volume is that energy's slope in the pressure, where 1 Å³ is 6.24 meV/GPa. It's the crystal's change of volume at a fixed number of sites. An atom's listed neighbours are only its nearest, and may leave out bonds that are over about a tenth longer. A charged defect's values depend on where its electrons go, and have the Fermi level tied to the valence band's top unless they name the conduction band. Where a strain splits either edge, dipoles and slopes take its mean. Germanium's gap and conduction edge are taken at L, as in the real crystal, though a method can put Γ lower. The barrier is the saddle's energy over the lowest form's, which needn't lie beside it, and leaves out the defect's formation. The migration dipole is the saddle's less the mean over the lowest form's orientations, and a positive migration volume means that pressure raises the barrier. Under biaxial strain the crystal is a film on the named plane with a free face, and under uniaxial stress a bar along the named direction with free sides, both by linear elasticity. Slopes are for the printed orientation under each equivalent plane or direction. The series takes at each sign the one that lowers the energy most, as if the defect could turn, and does so for the form and the saddle separately, so it gives the easiest copy of this hop, which needn't be enough for long-range travel. The barrier's slopes hold only while a strain splits the lowest form's orientations by less than kT.", "notes": ["In this host relaxation volumes, and the slopes that follow from them, depend on the supercell's size. In r²SCAN a larger supercell changed 9 of 13 tested states' relaxation volumes in this host by 12 to 36%.", "This charge needn't be the stable one at a given Fermi level."], "host_crystal": {"space_group": "Fd-3m", "a_b_c_Å": {"r²SCAN": [5.676, 5.676, 5.676], "HSE06": [5.686, 5.686, 5.686], "PBEsol": [5.676, 5.676, 5.676]}, "volume_per_atom_Å3": {"r²SCAN": 22.86, "HSE06": 22.98, "PBEsol": 22.85}, "bulk_modulus_GPa": {"r²SCAN": 72, "HSE06": 72, "PBEsol": 68}, "elastic_constants_in_r²SCAN_GPa": {"C11": 127, "C12": 44, "C44": 68}, "band_gap_eV": {"r²SCAN": 0.43, "HSE06": 0.74, "PBEsol": 0.09}, "gap_under_pressure_meV_per_GPa": {"r²SCAN": 46.5, "HSE06": 51.2, "PBEsol": 44.2}}, "lowest_form": {"charge": -1, "net_spin_μB": 0, "structure_in_r²SCAN": {"point_group_within_0.04_Å": "3m", "in_words": "One H lies between the sites, with 1 Ge at 1.66 Å. The host's other largest moves are Ge by 0.55 Å.", "nearest_atoms_Å": ["H 0.00 0.00 0.00", "Ge 0.96 -0.96 -0.96"]}, "Bader_charges_and_volumes_in_r²SCAN": "H -0.41 e and 6.6 Å³", "elastic_dipole_eV": {"r²SCAN": [2.0, 2.0, 2.0, -0.1, 0.1, 0.1], "HSE06": [2.0, 2.0, 2.0, 0.1, -0.1, -0.1], "PBEsol": [1.5, 1.5, 1.5, -0.2, 0.2, 0.2]}, "relaxation_volume_Å3": {"r²SCAN": 4.5, "HSE06": 4.4, "PBEsol": 3.6}, "relaxation_volume_with_the_Fermi_level_at_the_conduction_band_Å3": {"r²SCAN": -2.9, "HSE06": -3.8, "PBEsol": -3.4}}, "saddle": {"charge": -1, "net_spin_μB": 0, "structure_in_r²SCAN": {"point_group_within_0.04_Å": "-3m", "in_words": "One H lies between the sites, with 6 Ge at 2.34 Å.", "nearest_atoms_Å": ["H 0.00 0.00 0.00", "Ge -2.11 -0.71 -0.71", "Ge 0.71 2.11 -0.71", "Ge -0.71 0.71 -2.11", "Ge 0.71 -0.71 2.11", "Ge -0.71 -2.11 0.71", "Ge 2.11 0.71 0.71"]}, "Bader_charges_and_volumes_in_r²SCAN": "H -0.38 e and 7.3 Å³", "elastic_dipole_eV": {"r²SCAN": [2.2, 2.2, 2.2, -1.7, 1.7, 1.7], "HSE06": [2.0, 2.0, 2.0, -1.9, 1.9, 1.9], "PBEsol": [2.6, 2.6, 2.6, -1.0, 1.0, 1.0]}, "relaxation_volume_Å3": {"r²SCAN": 4.9, "HSE06": 4.5, "PBEsol": 6.0}, "relaxation_volume_with_the_Fermi_level_at_the_conduction_band_Å3": {"r²SCAN": -2.6, "HSE06": -3.7, "PBEsol": -1.1}}, "hop": {"largest_moves_between_its_ends": "H by (1.1, -1.1, -1.7) Å", "barrier_eV": {"r²SCAN": 0.57, "HSE06": 0.6, "PBEsol": 0.44}, "migration_dipole_eV": {"r²SCAN": [0.2, 0.2, 0.2, -1.7, 1.7, 1.7], "HSE06": [0.0, 0.0, 0.0, -1.9, 1.9, 1.9], "PBEsol": [1.0, 1.0, 1.0, -1.0, 1.0, 1.0]}, "migration_volume_Å3": {"r²SCAN": 0.3, "HSE06": 0.1, "PBEsol": 2.4}, "slopes_of_the_barrier": {"meV_per_%_of_biaxial_strain": {"(0 0 1), (0 1 0), (1 0 0)": {"r²SCAN": -2, "HSE06": 0, "PBEsol": -12}}, "meV_per_%_of_strain_under_uniaxial_stress": {"[1 1 0], [1 0 1], [0 1 -1]": {"r²SCAN": -19, "HSE06": -20, "PBEsol": -16}, "[1 -1 0], [1 0 -1], [0 1 1]": {"r²SCAN": 17, "HSE06": 20, "PBEsol": 5}}}, "classical_rates_with_an_assumed_prefactor_of_1e13_per_s": {"at_400_°C": {"log10_of_hops_per_s": {"r²SCAN": 8.8, "HSE06": 8.5, "PBEsol": 9.7}, "factor_at_1_GPa_of_pressure": {"r²SCAN": 0.96, "HSE06": 0.99, "PBEsol": 0.77}, "range_of_the_methods_in_decades": 1.2}}}, "agreement_of_the_methods": "Each of the defect's volumes and slopes has 3 methods. Of the 8 that aren't close to zero, they agree on every sign, and their range is a median 48% of the largest size.", "series_in_r²SCAN": {"hydrostatic_pressure": {"volume_change_%": [-1.5, 0.0, 1.5], "pressure_GPa": [1.12, 0.0, -1.04], "lowest_form": {"mean_distance_from_H_to_its_1_nearest_Ge_Å": [1.668, 1.662, 1.656]}, "saddle": {"mean_distance_from_H_to_its_6_nearest_Ge_Å": [2.329, 2.339, 2.349]}, "barrier_eV": [0.569, 0.566, 0.564]}, "biaxial_strain_on_(0 0 1)_unless_another_is_named": {"strain_%": [-2.0, -1.0, 0.0, 1.0, 2.0], "stress_GPa": [-3.03, -1.46, 0.0, 1.35, 2.51], "volume_change_per_unit_strain": 1.3, "lowest_form": {"mean_distance_from_H_to_its_1_nearest_Ge_Å": [1.672, 1.667, 1.662, 1.658, 1.651]}, "saddle": {"mean_distance_from_H_to_its_6_nearest_Ge_Å": [2.322, 2.33, 2.339, 2.348, 2.354]}, "barrier_eV": [0.545, 0.561, 0.566, 0.555, 0.515]}, "uniaxial_stress_along_[1 1 0]_unless_another_is_named": {"strain_%": [-1.0, 0.0, 1.0], "stress_GPa": [-1.41, 0.0, 1.33], "volume_change_per_unit_strain": 0.64, "lowest_form": {"direction": ["[1 -1 0]", null, "[1 1 0]"], "mean_distance_from_H_to_its_1_nearest_Ge_Å": [1.667, 1.662, 1.662]}, "saddle": {"direction": ["[1 -1 0]", null, "[1 1 0]"], "mean_distance_from_H_to_its_6_nearest_Ge_Å": [2.338, 2.339, 2.346]}, "barrier_eV": [0.55, 0.566, 0.54]}}, "run_times": ["r²SCAN relaxation and search for lower states of the perfect supercell, in the DFT code (256 atoms): 295 s on 32 vCPUs (AMD EPYC).", "r²SCAN relaxation and search for lower states, in the DFT code (257 atoms): 651 s on 32 vCPUs (AMD EPYC).", "r²SCAN relaxations and searches for lower states under strain of the perfect supercell, in the DFT code, 4 runs (256 atoms): 535 to 1,111 s each on 32 vCPUs (AMD EPYC).", "r²SCAN relaxations and searches for lower states under strain, in the DFT code (257 atoms): 4,163 s on 32 vCPUs (Intel Xeon).", "r²SCAN saddle search and search for lower states, in the DFT code (257 atoms): 1,946 s on 32 vCPUs (AMD EPYC).", "r²SCAN saddle searches and searches for lower states under strain, in the DFT code (257 atoms): 4,015 s on 32 vCPUs (AMD EPYC).", "HSE06 relaxation and search for lower states of the perfect supercell, in the DFT code (256 atoms): 115 s on one H200.", "HSE06 relaxation and search for lower states, in the DFT code (257 atoms): 127 s on one H200.", "HSE06 saddle search and search for lower states, in the DFT code (257 atoms): 120 s on one H200.", "PBEsol relaxation and search for lower states of the perfect supercell, in the DFT code (256 atoms): 196 s on 32 vCPUs (AMD EPYC).", "PBEsol relaxation and search for lower states, in the DFT code (257 atoms): 431 s on 32 vCPUs (Intel Xeon).", "PBEsol saddle search and search for lower states, in the DFT code (257 atoms): 436 s on 32 vCPUs (AMD EPYC)."]}